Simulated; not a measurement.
{"formula": "KSn2Br5", "space_group": "I4/mcm", "property": "band gap under pressure", "method": {"name": "r²SCAN+rVV10, from cells of slightly less and more volume with the shape and atoms relaxed, at 0 K", "program": "dft", "known_error": "In our tests of r²SCAN on nine mostly stiff crystals without moments, the gap's dE/d ln V was on average 1.0 eV from the measured one and its dE/dP 7 meV per GPa, though a soft crystal's error per GPa can be many times that."}, "notes": ["The slopes leave out spin–orbit coupling, which can change them.", "The remaining notes are on the crystal's structure and ground state.", "The gap of a halide in r²SCAN+rVV10 is typically 25 to 35% too narrow, by our tests."], "values": {"gap_slope_with_pressure_meV_per_GPa": -84.0, "gap_slope_with_log_volume_eV": 1.38, "least_direct_gap_slope_with_log_volume_eV": 2.75, "hydrostatic_bulk_modulus_GPa": 16.4}, "structure": {"cell": {"a": 8.284, "c": 14.345}, "sites": [["K", "4a", 0, 0, 0.25], ["Sn", "8h", 0.1746, 0.6746, 0], ["Br", "4c", 0, 0, 0], ["Br", "16l", 0.162, 0.662, 0.3609]], "relaxed_in": "r²SCAN+rVV10", "starting_structure": "a calculated one from the Materials Project"}, "ground_state": {"method": "r²SCAN+rVV10", "program": "dft", "energy_above_hull_meV_per_atom": 0, "band_gap_eV": 2.5, "band_gap_with_spin_orbit_eV": 2.44, "magnetic_order": "none"}, "notes_on_the_results": {"notes": ["With 2% less and more volume (steps of 0.02 in ln V), and the shape and atoms relaxed, the pressure changes by +0.35 and −0.31 GPa, which is a bulk modulus of 16.4 GPa. Each 1% of volume changes a by 0.28% and c by 0.45%.", "The r²SCAN+rVV10 gap changes by −27 meV when squeezed and by +28 meV when stretched, so dE/d ln V is 1.38 eV and dE/dP is −84.0 meV per GPa.", "The least direct gap changes by −55 meV when squeezed and by +55 meV when stretched, so its dE/d ln V is 2.75 eV and its dE/dP is −167.7 meV per GPa."]}, "run_times": {"this_property": ["r²SCAN+rVV10 relaxation in a fixed cell, 7 runs (16 atoms, 75 k-points): from 8 s (1 step) to 13 s (3 steps) on 16 vCPUs (AMD EPYC), summing to 67 s.", "r²SCAN+rVV10 single point with band energies, 3 runs (16 atoms, bands at 23 k-points): from 6 s (3×3×3 k-mesh) to 8 s (16 k-points) on 16 vCPUs (AMD EPYC), summing to 22 s.", "Together these used 24 vCPU-minutes."]}}